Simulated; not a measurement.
{"formula": "BaZrBr6", "space_group": "C2/m", "property": "Bader charges", "method": {"name": "r²SCAN+rVV10, with Bader's analysis of the density", "program": "our DFT code", "known_error": "In our tests on over 100 crystals, our DFT code's and VASP's mean charges of an element differed by 0.01 e in the median, and by about 0.3 e at most, in perchlorates, where our DFT code's match a calculation with all the electrons."}, "notes": ["A Bader charge is not an oxidation state: in a salt it's usually smaller, and in an alloy it also counts how the atoms share the space.", "Our own script averages the atoms' charges, and gives any maximum of the density on a bond between two like atoms of a non-metal or metalloid to those atoms.", "The remaining notes are on the crystal's structure and ground state.", "The gap of a halide in r²SCAN+rVV10 is typically 25 to 35% too narrow, by our tests."], "values": {"mean_charges_e": {"Ba": 1.62, "Zr": 2.28, "Br": -0.65}, "mean_basin_volumes_Å3": {"Ba": 29.3, "Zr": 12.6, "Br": 38.8}}, "structure": {"cell": {"a": 7.754, "b": 10.945, "c": 6.692, "beta": 104.73}, "sites": [["Ba", "2a", 0, 0, 0], ["Zr", "2d", 0, 0.5, 0.5], ["Br", "4i", 0.2266, 0, 0.6589], ["Br", "8j", 0.1569, 0.3304, 0.7631]], "relaxed_in": "r²SCAN+rVV10", "starting_structure": "a calculated one from the Alexandria database"}, "ground_state": {"method": "r²SCAN+rVV10", "program": "our DFT code", "energy_above_hull_meV_per_atom": 53, "magnetic_order": "none"}, "run_times": {"this_property": ["Our DFT code, r²SCAN+rVV10 single point with Bader charges (8 atoms, 150 k-points): 27 s on 4 vCPUs (Intel Xeon)."]}}